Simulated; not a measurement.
{"formula": "Hf2FeZn", "space_group": "P4/mmm", "property": "relaxed structure and formation energy", "method": {"name": "r²SCAN", "program": "our DFT code", "known_error": "On magnetic metals in our tests, it missed measured formation enthalpies by 0.08 eV per atom and volumes by 2% on average. Its competing phases and elements may have used any of our builds. Put on one zero, their energies agreed within 0.13 meV per atom in nine of ten, but about one magnetic run in fifty ended in another state."}, "notes": ["A learned potential took the relaxation's first steps, and DFT finished it. No distortion of lower symmetry was looked for, except any that an order of spins or orbitals brings, so the crystal may be unstable against one.", "The values with spin–orbit coupling rest on a further run, with no atom moved and the spins started along c. All the others leave it out.", "The hull is built from a list of measured and predicted phases of these elements, in the same method. Most of those were relaxed by a learned potential and then loosely by DFT, which in a few left the potential's cell as it was.", "In our tests the cohesive energies of 22 transition metals missed by 0.4 eV per atom on average, and a compound carries its elements' errors in proportion.", "The states at the Fermi level are averaged over about 0.1 eV.", "The formation energy is relative to hcp Hf, ferromagnetic bcc Fe and hcp Zn.", "Our list of phases has no other structure of this formula, so none was compared.", "r²SCAN puts the magnetic metals Cr, Fe and Co too low in energy beside many of their compounds, so one that has been made can seem unstable, most of all where that element is among its competing phases. In our tests, the formation energies of CoSb, Co₂P, Zr₂Co, HfCo₂, FeGe, FeSi and Cr₃Si lay about 0.1 to 0.2 eV per atom above measured ones, but those of Pt's alloys with Cr or Fe (CrPt₃, FePt, FePt₃ and Fe₃Pt) lay about as far below.", "r²SCAN can give a metal moments that are too large, or that the real one lacks, and can choose the wrong order."], "values": {"formation_energy_eV_per_atom": -0.206, "energy_above_hull_meV_per_atom": 27, "cohesive_energy_eV_per_atom": 4.92, "band_gap_eV": 0.0, "states_at_fermi_level_per_eV_per_atom": 0.57, "unenhanced_sommerfeld_coefficient_mJ_per_K2_per_mol_of_atoms": 1.34, "density_g_per_cm3": 11.76, "volume_Å3_per_atom": 16.88, "magnetic_order": "ferromagnetic", "kind_of_order_is_decided_in_this_method": true, "net_moment_μB_per_formula_unit": 0.48, "formation_energy_with_spin_orbit_eV_per_atom": -0.212, "band_gap_with_spin_orbit_eV": 0.0, "states_at_fermi_level_with_spin_orbit_per_eV_per_atom": 0.58, "dimensions_of_bonding": 3, "is_polar": false, "nearest_neighbours_Å": {"Hf–Fe": 2.75, "Hf–Zn": 2.86}, "neighbours": {"Hf": "4 Fe at 2.75 Å, 4 Zn at 2.86 Å and 6 Hf (1 at 3.04, 4 at 3.23 and 1 at 3.42 Å)", "Fe": "8 Hf at 2.75 Å, 2 Zn at 3.23 Å and 4 Fe at 3.23 Å", "Zn": "8 Hf at 2.86 Å, 2 Fe at 3.23 Å and 4 Zn at 3.23 Å"}, "lowest_mixture_of_other_formulas": [{"formula": "Hf2Zn", "space_group": "I4/mmm", "share_of_atoms": 0.422, "formation_energy_eV_per_atom": -0.202, "structure_is_from": "the Materials Project"}, {"formula": "HfFe2", "space_group": "Fd-3m", "share_of_atoms": 0.375, "formation_energy_eV_per_atom": -0.256, "structure_is_from": "the Materials Project"}, {"formula": "Hf6Zn7", "space_group": "R-3m", "share_of_atoms": 0.203, "formation_energy_eV_per_atom": -0.256, "structure_is_from": "OQMD"}], "energy_above_that_mixture_meV_per_atom": 27}, "structure": {"cell": {"a": 3.234, "c": 6.458}, "sites": [["Hf", "2g", 0, 0, 0.2352], ["Fe", "1c", 0.5, 0.5, 0], ["Zn", "1d", 0.5, 0.5, 0.5]], "relaxed_in": "r²SCAN", "before_relaxation": {"source": "a calculated one from the Alexandria database", "space_group": "P4/mmm", "cell": {"a": 3.201, "c": 6.577}, "sites": [["Hf", "2g", 0, 0, 0.2337], ["Fe", "1c", 0.5, 0.5, 0], ["Zn", "1d", 0.5, 0.5, 0.5]]}}, "repeats": [{"of": "relaxation and ground state", "report": ["VASP relaxed Hf₂FeZn again in r²SCAN, from our DFT code's structure but with its own starting spins, with VASP's own PAW files and energies of the elements. Our DFT code's values are in brackets.", "It has space group P4/mmm, with a = 3.230 Å (3.234 Å), c = 6.447 Å (6.458 Å).", "Formation energy: −0.216 eV per atom (−0.206).", "Volume: 16.81 Å³ per atom (16.88).", "Gap: 0.00 eV (0.00).", "Net moment: 0.47 μB per formula unit (0.48).", "Largest site moment: 1.62 μB (1.64).", "Magnetism: ferromagnetic, with a net moment of 0.47 μB per formula unit (μ₀M = 0.082 T). The moments within atomic spheres, whose radii are about 0.4 of each atom's shortest bond and so grow with it, are Hf −0.27, Fe 1.62, Zn −0.04 μB. The opposed moments on Hf are too small to count in the order's name, and over 0.5 μB they would make it ferrimagnetic.", "This is the lowest state found from 13 collinear starts. On the structure relaxed from parallel spins, rougher runs with fewer k-points give the states these energies in meV per Fe, by the share of Fe–Fe pairs that are opposed: parallel, 0; none at 3.23 Å and 1/6 at 6.46 Å, +8.7; none at 3.23 Å and 1/3 at 6.46 Å, +21; half at 3.23 Å and 1/3 at 6.46 Å, +135; all at 3.23 Å and none at 6.46 Å (1.2 μB on Fe), +209. With each relaxed and with the full k-points, the best other state of short period (none at 3.23 Å and 1/3 at 6.46 Å) lies 19.5 meV per Fe higher. An order that turns over less often, as with two layers up and two down, or unevenly, as with one spin in four, lies closer to parallel spins, at +8.1 meV per Fe with the full k-points, but isn't counted as the best other state. The list leaves out further states, from +137 up."], "run_times": {"this_calculation": ["The learned potential PET-OMat, finite-difference Hessian to precondition DFT's relaxation, 6 runs: from 11 s (16 atoms) to 13 s (8 atoms) on 4 vCPUs (AMD EPYC), summing to 71 s."]}}], "run_times": {"relaxation_and_ground_state": ["The learned potential PET-OMat, first guess at the structure, which DFT may not use (4 atoms): 10 s on 4 vCPUs (AMD EPYC).", "Our DFT code, r²SCAN single point, 11 runs: from 5 s (4 atoms, 486 k-points, light settings) to 32 s (16 atoms, 128 k-points, spin-polarised, light settings) on 4 vCPUs (AMD EPYC), summing to 2.9 min.", "Our DFT code, r²SCAN single point, 3 runs (spin-polarised): from 14 s (16 atoms, 128 k-points, light settings) to 60 s (16 atoms, 900 k-points) on 16 vCPUs (AMD EPYC), summing to 91 s.", "Our DFT code, r²SCAN relaxation (4 atoms, 512 k-points, spin-polarised, 5 steps): 17 s on 4 vCPUs (AMD EPYC).", "Our DFT code, r²SCAN relaxation, 5 runs (spin-polarised): from 12 s (8 atoms, 256 k-points, 5 steps) to 22 s (4 atoms, 3,600 k-points, 5 steps) on 16 vCPUs (AMD EPYC), summing to 92 s.", "Our DFT code, r²SCAN single point, 4 runs (spin-polarised, light settings): from 15 s (4 atoms, 432 k-points) to 20 s (4 atoms, 512 k-points) on 4 vCPUs (AMD EPYC), summing to 68 s.", "Our DFT code, r²SCAN single point with band energies (4 atoms, 3,600 k-points, bands at 277 k-points, spin-polarised): 18 s on 16 vCPUs (AMD EPYC).", "Our DFT code, r²SCAN single point with density of states (4 atoms, 1,944 k-points, spin-polarised): 28 s on 4 vCPUs (AMD EPYC).", "Our DFT code, r²SCAN+SOC single point with density of states (4 atoms, 1,944 k-points): 26 s on 16 vCPUs (AMD EPYC).", "Together these used 80 vCPU-minutes."]}}